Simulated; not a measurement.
{"film": "amorphous Ga₂O₃", "defect": "none", "method": "Plane-wave PAW DFT in VASP 6.6.1, with the potentials In_d, Ga_d_GW, Zn, O and H, at 450 eV, in a periodic amorphous cell of about 72 metal atoms, made self-consistent at the one k-point (¼, ¼, ¼). Each run begins with a rough one in PBEsol, which in a charged cell gives a BRMIX warning, as it starts from neutral atoms. Every run is a single point at a structure that r²SCAN relaxed in our DFT code, in a cell that a learned potential had quenched. r²SCAN and LAK are meta-GGAs, and HSE06 is a screened hybrid. A shift is a core electron's binding energy, as XPS sees it, less its element's mean in the perfect cell. An initial-state shift has no hole, and is that of the depth of r²SCAN's 1s level, for the metals too. A shift with the hole comes from the cost in total energy of taking an electron from one atom's O 1s, In 3d, Ga 2p or Zn 2p shell and out of the cell, while the valence electrons relax, without spin, and the atoms and the other core electrons are held. That cost less the 1s level's depth is set against its mean over eight O, or two atoms of that metal, drawn at random from the perfect cell, and the difference is added to the initial-state shift. So a cell's drawn atoms of one element have the same mean shift in every method, and the methods' agreement on the metals is partly by construction. The crystals were relaxed in r²SCAN in VASP, and then run likewise. In, Ga and Zn count as bonded to O within 2.65, 2.35 and 2.5 Å, and to H within 2.45, 2.2 and 2.25, and H to O within 1.3.", "film's_making": "The film is modelled by 8 cubic, periodic and stoichiometric cells of 180 atoms, with no surface and no hydrogen of their own. A learned potential cooled each from a melt, at 10 K/ps from 1,900 to 700 K, at no pressure. r²SCAN relaxed the cells to zero pressure, though a cube keeps a shear stress of about 1 GPa, and aged them: it put a vacancy (neutral, and +2) or a proton at each O, or a hydride beside each metal atom, relaxed, undid that and relaxed again, and kept any form that was over 0.04 eV lower with no O–O or metal–metal bond. A wider search can still find lower ones. A sputtered or ALD film isn't made so, and its structure may differ.", "known_errors": "An initial-state shift can have the wrong sign beside a defect: in our first 450 or so defects, r²SCAN's hole added 0.4 to 1.0 eV at a hydroxyl, and took 0.3 to 1.0 eV from a metal with trapped electrons, 0.2 ± 0.1 from a hydride's metal and 0.1 ± 0.2 from an O beside a vacancy. Beside a charged defect that was alone, with no free carriers, the shifts would be roughly 0.2 eV higher for each positive charge and lower for each negative one, which can be 100% of them, and that isn't added. The few drawn atoms leave the zero of the shifts with a hole unsure by about 0.04 eV, or 8% of a shift of 0.5 eV. In five defects' cells, a cutoff of 600 eV or four k-points moved r²SCAN's shifts by at most 0.01 eV, or 2% of their mean size. Between gases, such shifts were within about 5% of those of PySCF with all electrons, though each metal had only two or three gases. No larger cell was tried, and no second code has repeated a film.", "lab_check": "Against hydroxyls' measured O 1s shifts in eight crystalline hydroxides and oxyhydroxides, r²SCAN's were 14% (0.16 eV) off on average, mostly too small, which passes our bar of 25%. LAK's and HSE06's were 12% off. In amorphous InGaZnO₄, ZnGa₂O₄ and ZnAl₂O₄, seven separations of O 1s from a metal's line, less the same in that metal's own oxide, were 92% (0.23 eV) off in r²SCAN, which misses that bar, though the sources themselves scatter by 0.1 to 0.3 eV. The shifts of metal–metal bonds in GaSe and InSe had the right sign and were 33% too small, but are too few for a test. No shift at a vacancy or a hydride was checked.", "series": "XPS shifts: perfect cells of amorphous Ga₂O₃", "cell": {"name": "cell 5", "atoms": "Ga72 O108", "side_Å": 12.87, "film's_density_g/cm³": 5.26}, "atoms": [{"line": "Ga 2p of atom 13", "neighbours": "O at 1.83, 1.83, 1.86 and 1.90 Å; nearest metal Ga at 3.07 Å", "initial-state_shift_in_r²SCAN_eV": 0.13, "shift_with_the_hole_eV": {"r²SCAN": 0.13, "LAK": 0.12, "HSE06": 0.13}}, {"line": "Ga 2p of atom 26", "neighbours": "O at 1.83, 1.85, 1.86 and 1.88 Å; nearest metal Ga at 2.92 Å", "initial-state_shift_in_r²SCAN_eV": 0.39, "shift_with_the_hole_eV": {"r²SCAN": 0.38, "LAK": 0.39, "HSE06": 0.39}}, {"line": "O 1s of atom 76", "neighbours_(and_how_many_O_each_metal_has)": "Ga at 1.82 Å (4 O), Ga at 1.87 Å (4 O), Ga at 2.11 Å (6 O)", "initial-state_shift_in_r²SCAN_eV": 0.31, "shift_with_the_hole_eV": {"r²SCAN": 0.18, "LAK": 0.2, "HSE06": 0.21}}, {"line": "O 1s of atom 109", "neighbours_(and_how_many_O_each_metal_has)": "Ga at 1.80 Å (4 O), Ga at 1.83 Å (4 O), Ga at 1.92 Å (5 O)", "initial-state_shift_in_r²SCAN_eV": 0.34, "shift_with_the_hole_eV": {"r²SCAN": 0.47, "LAK": 0.47, "HSE06": 0.51}}, {"line": "O 1s of atom 110", "neighbours_(and_how_many_O_each_metal_has)": "Ga at 1.76 Å (4 O), Ga at 1.78 Å (4 O)", "initial-state_shift_in_r²SCAN_eV": -1.08, "shift_with_the_hole_eV": {"r²SCAN": -1.04, "LAK": -1.03, "HSE06": -1.07}}, {"line": "O 1s of atom 125", "neighbours_(and_how_many_O_each_metal_has)": "Ga at 1.83 Å (4 O), Ga at 1.88 Å (5 O), Ga at 2.03 Å (5 O)", "initial-state_shift_in_r²SCAN_eV": -0.18, "shift_with_the_hole_eV": {"r²SCAN": -0.22, "LAK": -0.22, "HSE06": -0.23}}, {"line": "O 1s of atom 134", "neighbours_(and_how_many_O_each_metal_has)": "Ga at 1.81 Å (4 O), Ga at 1.89 Å (5 O), Ga at 1.94 Å (5 O)", "initial-state_shift_in_r²SCAN_eV": -0.73, "shift_with_the_hole_eV": {"r²SCAN": -0.71, "LAK": -0.73, "HSE06": -0.72}}, {"line": "O 1s of atom 138", "neighbours_(and_how_many_O_each_metal_has)": "Ga at 1.84 Å (5 O), Ga at 1.93 Å (5 O), Ga at 1.94 Å (5 O)", "initial-state_shift_in_r²SCAN_eV": -0.58, "shift_with_the_hole_eV": {"r²SCAN": -0.67, "LAK": -0.68, "HSE06": -0.68}}, {"line": "O 1s of atom 155", "neighbours_(and_how_many_O_each_metal_has)": "Ga at 1.83 Å (4 O), Ga at 1.86 Å (4 O), Ga at 1.92 Å (5 O)", "initial-state_shift_in_r²SCAN_eV": 0.23, "shift_with_the_hole_eV": {"r²SCAN": 0.3, "LAK": 0.3, "HSE06": 0.31}}, {"line": "O 1s of atom 167", "neighbours_(and_how_many_O_each_metal_has)": "Ga at 1.81 Å (4 O), Ga at 1.91 Å (6 O), Ga at 1.95 Å (5 O)", "initial-state_shift_in_r²SCAN_eV": -0.12, "shift_with_the_hole_eV": {"r²SCAN": -0.15, "LAK": -0.14, "HSE06": -0.15}}], "initial-state_shifts_of_all_its_atoms_in_r²SCAN_eV": {"Ga": {"atoms": 72, "standard_deviation": 0.28, "least": -0.69, "most": 0.48, "mean_by_neighbours,_where_three_or_more_have_them": {"the 39 with 4 O": 0.07, "the 28 with 5 O": -0.08, "the 5 with 6 O": -0.08}}, "O": {"atoms": 108, "standard_deviation": 0.41, "least": -1.09, "most": 1.3, "mean_by_neighbours,_where_three_or_more_have_them": {"the 6 with Ga2": -0.52, "the 94 with Ga3": 0.01, "the 8 with Ga4": 0.26}}}, "mean_binding_energy_of_O_1s_less_a_metal_line's,_less_the_same_in_its_crystalline_oxide_eV": {"Ga 2p, against β-Ga₂O₃": {"r²SCAN": -0.06, "LAK": -0.05, "HSE06": -0.07}}, "mean_seconds_for_one_hole_on_16_vCPUs,_with_the_last_two_starting_from_r²SCAN's_orbitals": {"the start in PBEsol": 288, "r²SCAN": 388, "LAK": 387, "HSE06": 2700}, "run_times": ["r²SCAN ground state, with core levels and field gradients, in VASP (180 atoms): 764 s on 16 vCPUs (AMD EPYC).", "single points with a core hole in r²SCAN, then LAK, then HSE06, in VASP, 10 runs (180 atoms): 2,937 to 4,988 s each on 16 vCPUs (AMD EPYC, Intel Xeon).", "LAK ground state, with core levels and field gradients, in VASP (180 atoms): 895 s on 16 vCPUs (AMD EPYC).", "HSE06 ground state, with core levels and field gradients, in VASP (180 atoms): 2,798 s on 16 vCPUs (Intel Xeon)."]}